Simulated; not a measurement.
{"formula": "CoS2", "space_group": "C2/m", "property": "band gap", "method": {"name": "HSE06, without phonons or spin–orbit coupling", "program": "dft", "known_error": "In our tests HSE06 left no gap in two magnets that are measured to have one of about 1 eV or more."}, "notes": ["The calculation keeps the crystal's symmetry, so it could miss a gap that needs orbitals or charges to order, or atoms to pair.", "The remaining notes are on the crystal's structure and ground state.", "Without a U, r²SCAN can turn an insulating sulfide or selenide with moments into a metal, as r²SCAN did GaV₄S₈ in our tests, though most such metals had no gap in HSE06 either.", "r²SCAN can give a metal moments that are too large, or that the real one lacks, and can choose the wrong order."], "caution": "The crystal's structure or ground state is in some doubt; see the notes after the results.", "structure": {"cell": {"a": 16.799, "b": 3.358, "c": 4.553, "beta": 90.03}, "sites": [["Co", "2a", 0, 0, 0], ["Co", "4i", 0.3414, 0, 0.4745], ["S", "4i", 0.1213, 0, 0.809], ["S", "4i", 0.2147, 0, 0.2692], ["S", "4i", 0.4595, 0, 0.6911]], "relaxed_in": "r²SCAN", "starting_structure": "a calculated one from the Alexandria database"}, "values": {"band_gap_eV": 0.0, "sizes_of_the_largest_moments_within_atomic_spheres_μB": {"Co": 0.82}}, "measured": ["Measured on CoS2 (Pa-3): band gap 0 eV (a metal, no gap).", "Measured on CoS2 (phase not stated): ordered moment 0.92 μB (single crystal, for Co, 1.8 K, polarized neutron scattering).", "Measured on CoS2 (Pa-3): ordered moment 0.85 μB (for Co, neutron diffraction)."], "ground_state": {"method": "r²SCAN", "program": "dft", "energy_above_hull_meV_per_atom": 50, "band_gap_eV": 0.0, "magnetic_order": "antiferromagnetic", "kind_of_order_is_decided_in_this_method": false}, "notes_on_the_results": {"notes": ["The remaining notes are on the crystal's structure and ground state.", "The crystal lies 50 meV per atom above another structure of this formula, a measured one (COD 9007682) in space group Pa-3.", "The magnetic order is undecided, since the lowest states are too close to rank with confidence."]}, "run_times": {"this_property": ["HSE06 single point with band energies, 2 runs (18 atoms, 70 k-points, bands at 12 k-points, spin-polarised): 72 s to 2.3 min each on 16 vCPUs.", "PBEsol+U single point, 6 runs (18 atoms, 18 k-points, spin-polarised): 10 to 18 s each on 4 vCPUs (Intel Xeon), summing to 88 s.", "PBEsol+U search for the lowest filling of the orbitals (18 atoms, 18 k-points, spin-polarised, light settings): 26 s on 4 vCPUs (Intel Xeon).", "Together these used 63 vCPU-minutes."]}}